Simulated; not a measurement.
{"fragment": "ScHBr2", "formula": "ScHBr2", "face": "Al₃Sc(111)", "about": "Part of a network of reactions for the thermal atomic layer deposition of Al3Sc on itself. The slab was cut from the crystal at rev-vdW-DF2's lattice (a = 4.094 Å), and is 7.3 Å thick, with its lowest 50% of atoms held and Al and Sc outermost. In rev-vdW-DF2 it had the lowest surface energy of 9 endings of 5 low-index faces that aren't polar, each in its smallest cell, at chemical potentials midway between those of the film's equilibria with its two neighbouring solids. In rev-vdW-DF2's tests of this slab with Cl, CO and an adatom, a finer k-mesh than the energies' moved an energy of adsorption by up to 0.03 eV (2.3%), a wider cell (where the site was the same) by 0.04 eV (2.8%), and more held layers by 0.11 eV (7.6%), where the percentages are of those energies' mean size.", "method": "Plane-wave PAW DFT. rev-vdW-DF2 made the structures and vibrations, from starts that learned potentials proposed, and r²SCAN+rVV10, optB88-vdW and RPBE are single points on those structures. optB88-vdW is close kin to rev-vdW-DF2, so their agreement shows little, and RPBE has no dispersion, so it binds large fragments too weakly. A star marks what is adsorbed. Each fragment is alone in its cell on a clean face, where a film that grows is crowded and rough. Energies are electronic, with no zero-point energy unless they say so. The slab is Al48Sc16, with its lowest 32 atoms held, in a cell of 1.16 nm² by 25 Å, with a dipole correction. Its k-mesh is 2×2 shifted for structures and 3×3 shifted for energies, which are extrapolated from a Gaussian smearing of 0.2 eV. Each energy had a search for lower electronic states. rev-vdW-DF2's also tested for a magnet, and the other methods have spin only where it found one. Free molecules and solids were relaxed in rev-vdW-DF2 too, in cells and meshes of their own, and each method has one cutoff for them and the slab. Atoms count as bonded within 1.22 times the sum of their covalent radii plus 0.1 Å, and hollows of different stacking aren't told apart. Wavenumbers are with the slab held still, so by the reduced mass the stretch of a bond to one of its atoms is too low, by up to about half where that atom is much the lighter.", "search": "The learned potential PET-MAD relaxed 112 starts, which were made by docking it at random sites. It then tried 64 changes to the lowest. Another learned potential relaxed 144 more starts. DFT relaxed 5 of the proposed structures.", "known_errors": ["Against 9 binding energies of H, O and small molecules on Ru, Rh and Ir, derived from measurements, the mean absolute error was 0.33 eV (29% of the mean size) in rev-vdW-DF2, 0.49 (43%) in r²SCAN+rVV10, 0.33 (29%) in optB88-vdW and 0.29 (25%) in RPBE. In rev-vdW-DF2, all of them were too strong. RPBE's error is mostly that of NH₃ and two alkanes, which it binds too weakly or not at all. In rev-vdW-DF2, 7 differences between them of over 0.2 eV (0.61 on average) were 25% off, and 100% had the right sign. So rev-vdW-DF2 missed our pass mark (0.2 eV and 25%, with differences under 50% off and 85% right in sign). Trends between faces are barely tested. No measured case had a halogen, a precursor or a large ligand, or was on Mo or a compound.", "In all 26 whole reactions that were checked against tabulated enthalpies (of metal halides, carbonyls and RuO₄), all four methods put the way from the gaseous precursor to the film too far uphill, by a mean 1.6 to 1.9 eV a molecule (47% to 57% of the mean size). Their spread doesn't show this error, and how it's shared among the steps is unknown.", "A random 75 early fragments were searched again, about three times as hard and from another seed. In rev-vdW-DF2 that found a state over 0.1 eV lower (3% of a mean formation energy) in 6 of them, by at most 0.8 eV. The larger ones among them had had about 50 to 65 starts on PET-MAD, where later ones have 112."], "formation_energy_eV": {"reaction": "Sc(solid) + 2 HBr(g) → ScHBr2* + 0.5 H2(g)", "rev-vdW-DF2": -5.41, "r²SCAN+rVV10": -5.76, "optB88-vdW": -5.6, "RPBE": -4.51, "range": "1.25 eV, 23% of their mean size (0.35 eV without RPBE)", "signs": "agree"}, "in_rev-vdW-DF2": {"bonded": "Sc to 3 Al and 2 Sc; Br to 1 Sc (×2); H to 1 Al and 1 Sc", "bonds_to_the_slab_Å": {"Sc1–Al(s)": [2.73, 2.87, 2.88], "Sc1–Sc(s)": [3.65, 3.69], "Br2–Sc(s)": [2.8], "Br3–Sc(s)": [2.79], "H4–Al(s)": [1.89], "H4–Sc(s)": [2.15]}, "own_bonds_Å": {"Sc1–Br2": 2.6, "Sc1–Br3": 2.61, "Sc1–H4": 2.06}, "bader_charge_e": -0.74, "bader_charges_e": {"Sc1": 1.42, "Br2": -0.69, "Br3": -0.69, "H4": -0.79}, "work_function_eV": {"clean": 4.43, "with_it": 4.49}, "d_band_centre_of_the_bonded_atoms_when_clean_eV": 1.95, "largest_move_of_a_slab_atom_Å": 0.3, "wavenumbers_cm-1": "38 40 61 88 94 101 183 233 254 538 770 1078", "poses_and_their_eV_above_it_on_the_structures_mesh": [["Sc to 3 Al and 2 Sc; Br to 1 Sc (×2); H to 1 Al and 1 Sc", 0.0], ["Sc to 3 Al; Br to 1 Sc (×2); H to 1 Al and 1 Sc", 0.13], ["Sc to 3 Al and 1 Sc; Br to 1 Sc (×2); H to 1 Al and 1 Sc", 0.22], ["Sc to 3 Al and 1 Sc; Br to 1 Sc (×2); H to 1 Al and 1 Sc", 0.27]], "structure_Å": "Sc1 0.00 0.00 1.86; Br2 2.24 -0.97 2.77; Br3 -2.22 -1.06 2.73; H4 -0.68 1.84 1.23; Sc(s) 2.81 -1.48 0.08; Sc(s) -2.85 -1.47 0.04; Al(s) -0.02 -1.71 -0.26; Al(s) -1.65 1.10 -0.21; Al(s) 1.62 1.10 -0.25; Sc(s) -0.03 3.43 -0.08"}, "run_times": ["a search for a fragment's poses with the learned potential PET-MAD (68 atoms): 351 s on 16 vCPUs (AMD EPYC).", "relaxations with a learned potential, and not DFT (68 atoms): 23 s on one shared H100.", "rev-vdW-DF2 relaxation of a slab, 6 runs (64 to 68 atoms): 17 to 192 s each on 16 vCPUs (AMD EPYC, Intel Xeon).", "rev-vdW-DF2 single point on a slab, with a search for lower electronic states, 3 runs (64 to 68 atoms): 14 to 174 s each on 16 vCPUs (AMD EPYC).", "r²SCAN+rVV10 single point on a slab, with a search for lower electronic states, 2 runs (64 to 68 atoms): 59 to 71 s each on 16 vCPUs (AMD EPYC).", "optB88-vdW single point on a slab, with a search for lower electronic states, 2 runs (64 to 68 atoms): 23 to 42 s each on 16 vCPUs (AMD EPYC).", "RPBE single point on a slab, with a search for lower electronic states, 2 runs (64 to 68 atoms): 12 to 50 s each on 16 vCPUs (AMD EPYC, Intel Xeon).", "rev-vdW-DF2 force constants of an adsorbate by finite differences in the DFT code (68 atoms): 214 s on 16 vCPUs (AMD EPYC)."]}